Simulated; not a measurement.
{"title": "A matched pair for the selective deposition of Ru: Ru(tmm)(CO)₃, with BuCCH as the inhibitor, on Ru(0001) and on SiOCH", "precursor": "Ru(tmm)(CO)₃ [tricarbonyl(trimethylenemethane)ruthenium]", "inhibitor": "BuCCH [1-hexyne]", "co-reactant": "H₂ [hydrogen]", "series": ["Selective deposition: Ru(tmm)(CO)₃ [tricarbonyl(trimethylenemethane)ruthenium], after each inhibitor, on two surfaces. The first is bare Ru(0001), and the second is methylated amorphous SiO₂ (a model of SiOCH), with 2.8 Si–CH₃ and 1.4 OH per nm²"], "method": "Plane-wave PAW DFT, on periodic slabs. Learned potentials quenched any glass and proposed the poses and paths, and r²SCAN+rVV10 refined the lowest, so it gives the structures, bond lengths and charges. The other functionals' energies are single points on those structures, with hybrids only where the slab has a gap. A lower pose or path may exist, and only a few sorts of first reaction were searched. On a layer those were up to three sorts at what is left of the surface, and one attack on the inhibitor.", "known_errors": "Such calculations failed our test of whether they predict a measured selectivity. A kinetic rule, which we fixed beforehand, turned their energies into a call of growth on one surface, on the other, or with no selectivity. It was right for 22 of 50 published cases (44%), where always saying “no selectivity” is right for 25. Of the 25 selective cases it got 6 and had 3 backwards, and it called 9 of the other 25 selective. Where all the functionals agreed it was right for 19 of 38. On 24 further cases it got 11, as does that same guess. This tests the slabs, the energies and that rule together, and says nothing of any one energy's accuracy. The simpler comparisons of rates that are given here weren't tested themselves, and neither they nor the methods' agreement should be read as a forecast of whether or where a film grows. Each surface is one small, ideal patch, which is taken to stay as it is. A rate is that of the most reactive site that was found, however scarce, so a face with few such sites can seem as reactive as one with many. Steps, grain boundaries, dirt, later reactions, the precursor's decomposition in the gas and the growth of nuclei are left out, so a ratio of first steps' rates isn't a film's selectivity. This method's transition states missed our check against measurements: r²SCAN+rVV10 put 18 of 19, mostly of small molecules on silicon and metals, lower against the gas than experiments do, and was off by 0.38 eV on average (76% of their mean size, or 3.7 decades in a rate at 250 °C), and rev-vdW-DF2 by 0.30 eV (59%). A second check judged r²SCAN+rVV10's mean errors by pass marks that we fixed beforehand. Its measurements are mostly of small molecules, and its desorptions mostly of weakly bound ones, near 200 K. The 55 free-energy barriers to desorption from metals were 22% off, mostly too high, which passes, but is no better than guessing one value for all (rev-vdW-DF2 was 30% off, mostly too low, and misses). Without Au and Ag r²SCAN+rVV10's error is 32%, which would miss. The 31 on bare oxides and graphite were 18% off, which passes (rev-vdW-DF2 was 29% off, and misses). The 20 prefactors of desorption were 1.5 decades off, mostly too high, which only just passes, but is no better than guessing one value for all. The 16 free-energy barriers to a first reaction on metals were 26% off, mostly too low, which misses (rev-vdW-DF2 was 26% off, mostly too low, and misses). The 14 free-energy barriers to a layer's decomposition on metals were 51% off, mostly too high, which misses, and is no better than guessing one value for all (rev-vdW-DF2 was 50% off, and misses). The worst was four times too high, in a perfect layer that left its fragments no free site, and 3 more layers gave no value. The 10 chances that a precursor reacts at a collision were 4.2 decades off, too high in 8, which misses, and is no better than guessing one value for all (rev-vdW-DF2 was 4.0 decades off, too high in 8, and misses). About half of those references are our estimates from the dose that saturates a face, whereas the calculation is for its best site. The 12 chances that H₂ or CH₄ reacts at a collision with a metal were 1.6 decades off, too high in 12, which passes (rev-vdW-DF2 was 1.0 decades off, too high in 10, and passes). The 43 full layers' densities were 27% off, which misses. On metals the outcome was right for 42 of 43 molecules that react on heating, and 18 of 27 that leave whole, which misses. Another 5 of its slowest cases hadn't ended. No rate was checked for a precursor of Mo, Ru or Hf, on a native oxide, or for any precursor on a layer. The SiOCH slab may not be in its lowest form. ", "definitions": "Energies are electronic ones, in eV, with no zero-point term. A binding energy, a top and a reaction energy count from the surface and the molecule apart, and are negative where they lie lower. A reaction's top is its highest saddle, or what stands in for one, and its products may lie higher still. Its barrier is that top above the whole molecule's bound state, as it's given. No barrier was searched between that state and the gas or a path's start, so the desorption barrier is taken as the binding's size. A reaction's values are those of the site where its path was followed, and its product may lie lower at another. A table of the fastest reaction's rates takes each method's own fastest at each temperature. But on a layer each reaction's way in from the gas was followed too, and gives the top where it's the harder step. A layer's loss counts from the intact layer, with any co-reactant apart. It's that of one of the better-held molecules, so a weaker one may go sooner, and the last ones later. A method that has no value for it is given r²SCAN+rVV10's in the fates. Those and the uptakes are a freshly dosed layer's, before any co-reactant. A star marks what is bound to the surface, and ·H a molecule or ligand that has taken up a hydrogen.", "rates": {"about": "Rates are by transition-state theory, from each named method's energies on r²SCAN+rVV10's structures, with a value for each temperature. The spread is the range of the methods' logarithms. rev-vdW-DF2 and optB88-vdW are close kin, so their agreement shows little. Gases are ideal, with their translation, rigid rotation, symmetry number and spin. Calculated vibrations are r²SCAN+rVV10's harmonic ones, of the whole molecule and of the surface's light atoms that it engages. A small imaginary one counts as real, and any under 50 cm⁻¹ is raised to that. Estimated vibrations come from a rule of ours, which turns a gas's rigid motions into soft vibrations and is fitted to calculated ones, so their prefactors are only typical ones. On 919 calculated states, most of them outside that fit, it misses the free energy's thermal part by 12% on average (about 13-fold in a rate at 280 °C), and by far more with bulky ligands, so it's shifted to match a like calculated state where there is one. For a bulky precursor that is bonded or reacting on an insulator's layer, that shift instead comes from fits of ours to how tightly its structure is held, made on about 4,000 calculated states. With each face left out in turn, they miss those states' thermal part by 5% on average (about threefold in a rate at 250 °C). They're less sure in the most crowded states, and at a top that is no saddle. On a conductor's layer the same fits are used, and are less sure, since they were made on insulators. They're corrected there by half of their mean miss on the clean face, for that precursor or else for others. Every site is taken to cover 0.2 nm², to match the calculated one, to ignore its neighbours and to trap each molecule that strikes it while it's empty. Desorption follows from that by detailed balance. “At once” marks a constant over kT/h, about 10¹³ s⁻¹, where this theory fails and no spread is given. A reaction's rate is how fast an unreacted site is converted for good, if that were its only reaction. A product can fall back until its by-product leaves, or until a further step uses it up, which is assumed to take a second. Only the time that a site spends unreacted is counted, so a rate can exceed that step's. A layer's group that leaves as a molecule counts as lost only once it's in the gas. An H atom that splits off an arriving molecule on a metal is assumed not to return. The rate includes the wait for a molecule, so it can't exceed the collisions, and methods that all reach that limit may still differ on the barrier. Tunnelling, other conformers and a weakly bound molecule's free gliding are left out, so the spread isn't the whole error. These are single steps on an ideal face, and not rates of growth.", "celsius": [150, 250, 350], "pressures_Pa": {"precursor": 10, "inhibitor": 100, "co-reactant": 100}}, "surfaces": {"Ru(0001)": {"is": "bare Ru(0001)", "work_function_eV": {"r²SCAN+rVV10": 5.15}}, "SiOCH": {"is": "methylated amorphous SiO₂ (a model of SiOCH), with 2.8 Si–CH₃ and 1.4 OH per nm²", "note": "This is one patch of 1.5 nm² of one glass, whose sites differ from each other and from other patches'. It has strained small rings, and hollows about 5 Å deep. Its methyls are all on top, where a real low-k film also has them inside, and often pores.", "slab's_band_edges_from_the_vacuum_eV": {"r²SCAN+rVV10": {"highest_filled": -7.73, "lowest_empty": -1.43}, "HSE06-D3(BJ)": {"highest_filled": -8.57, "lowest_empty": -1.24}}}}, "precursor_on_the_clean_surfaces": {"Ru(0001)": {"doubts": ["Some of these results are doubtful; see the notes after them."], "whole_molecule": {"shortest_distances_Å": {"its C to the face's Ru": 2.0, "its Ru to the face's Ru": 2.66, "its O to the face's Ru": 2.19}, "its_most_stretched_bond": "Ru–C, by 61%", "bader_charge_of_the_bound_molecule_e": -1.39, "binding_energy_eV": {"r²SCAN+rVV10": -4.17, "rev-vdW-DF2": -3.54, "optB88-vdW": -3.2, "spread": "0.97 eV (23%)"}, "vibrations": "calculated", "desorption": {"log10_prefactor_per_second_at_250_C": 18.9, "log10_rate_constant_per_second": {"r²SCAN+rVV10": [-32.3, -22.5, -15.8], "rev-vdW-DF2": [-24.7, -16.3, -10.7], "optB88-vdW": [-20.7, -13.1, -8.0], "spread": [11.6, 9.4, 7.8]}}}, "fastest_reaction_by_r²SCAN+rVV10_at_250_C": {"equation": "Ru(tmm)(CO)₃ → C₇H₅O₃Ru* + H*, by C–H scission", "doubts": ["Its top is the highest structure on the lowest way through all that DFT's search calculated, and may be no true saddle.", "Some of these results are doubtful; see the notes after them."], "sort": "scission of one of its C–H bonds", "lengths_at_its_top_Å": {"C–H, parting": 1.57}, "bader_charge_of_the_gas's_atoms_at_its_end_e": -1.74, "reaction_energy_eV": {"r²SCAN+rVV10": -4.55, "rev-vdW-DF2": -3.88, "optB88-vdW": -3.49, "spread": "1.06 eV (23%)"}, "vibrations": "calculated", "log10_prefactor_per_second_at_250_C": 13.1, "notes_on_the_results": {"doubts": ["An approximate top stands in for its transition state, so its rate is rough."]}}, "other_reactions": [{"equation": "Ru(tmm)(CO)₃ → Ru(tmm)(CO)₂* + CO*", "doubts": ["Some of these results are doubtful; see the notes after them."], "r²SCAN+rVV10": {"reaction_energy_eV": -4.26}, "notes_on_the_results": {"doubts": ["At 250 °C its product mostly falls back.", "Its top has no imaginary vibration among the atoms that were moved, so it's very flat, or needs more of the face to move.", "Its reaction energy is that of a lower form of the product, to which no way was calculated."]}}], "notes_on_the_results": {"doubts": ["The bound molecule has a bond far longer than in the gas (Ru–C, by 61%), so it's only loosely called whole. Its binding, and the barriers that count from it, are those of a molecule that has already opened or partly come apart."]}}, "SiOCH": {"cell": "1.45 nm², 109 atoms before the gas, 1×1 k-points and 540 eV", "whole_molecule": {"shortest_distances_Å": {"its O to the face's H": 2.1}, "bader_charge_of_the_bound_molecule_e": 0.0, "binding_energy_eV": {"r²SCAN+rVV10": -0.62, "rev-vdW-DF2": -0.55, "optB88-vdW": -0.78, "HSE06-D3(BJ)": -0.7, "ωB97M-V": -0.64, "spread": "0.23 eV (37%)"}, "vibrations": "calculated", "desorption": {"log10_prefactor_per_second_at_250_C": 17.4, "log10_rate_constant_per_second": {"r²SCAN+rVV10": [11.4, 12.6, "at once"], "rev-vdW-DF2": [12.3, "at once", "at once"], "optB88-vdW": [9.5, 11.0, 12.0], "HSE06-D3(BJ)": [10.5, 11.8, 12.7], "ωB97M-V": [11.2, 12.4, "at once"], "spread": [2.8, null, null]}}}, "fastest_reaction_by_r²SCAN+rVV10_at_250_C": {"equation": "O–H* + Ru(tmm)(CO)₃ → O–Ru(CO)₃(tmm·H)*", "doubts": ["Some of these results are doubtful; see the notes after them."], "sort": "addition of the face's O–H to its tmm ligand and its Ru", "lengths_at_its_top_Å": {"O–H, parting": 0.99, "H–C, forming": 1.87, "Ru–O, forming": 2.7}, "bader_charge_of_the_gas's_atoms_at_its_end_e": 0.73, "reaction_energy_eV": {"r²SCAN+rVV10": -0.94, "rev-vdW-DF2": -0.77, "optB88-vdW": -1.09, "HSE06-D3(BJ)": -0.95, "ωB97M-V": -1.05, "spread": "0.32 eV (34%)"}, "vibrations": "calculated", "log10_prefactor_per_second_at_250_C": 13.0, "notes_on_the_results": {"doubts": ["By r²SCAN+rVV10 at 250 °C its product mostly falls back, so its rate rests on the assumed further step, and would be higher if that is quicker.", "Its saddle is very loose, or another motion's.", "Its reaction energy is that of a lower form of the product, to which no way was calculated."]}}, "other_reactions": [{"equation": "Ru(tmm)(CO)₃ → Ru(tmm)(CO)₂* + CO", "r²SCAN+rVV10": {"reaction_energy_with_the_by_product_in_the_gas_eV": 1.17}}]}}, "inhibitor_on_the_clean_surfaces": {"Ru(0001)": {"whole_molecule": {"shortest_distances_Å": {"its C to the face's Ru": 2.13}, "its_most_stretched_bond": "C–C, by 19%", "bader_charge_of_the_bound_molecule_e": -0.67, "binding_energy_eV": {"r²SCAN+rVV10": -3.71, "rev-vdW-DF2": -3.35, "optB88-vdW": -3.19, "spread": "0.52 eV (14%)"}, "vibrations": "calculated", "desorption": {"log10_prefactor_per_second_at_250_C": 19.0, "log10_rate_constant_per_second": {"r²SCAN+rVV10": [-25.0, -16.6, -10.9], "rev-vdW-DF2": [-20.8, -13.1, -8.0], "optB88-vdW": [-18.8, -11.6, -6.7], "spread": [6.2, 5.0, 4.2]}}}, "fastest_reaction_by_r²SCAN+rVV10_at_250_C": {"equation": "BuCCH → C₆H₉* + H*, by C–H scission", "doubts": ["Some of these results are doubtful; see the notes after them."], "sort": "scission of its C–H bond", "lengths_at_its_top_Å": {"C–H, parting": 1.57}, "bader_charge_of_the_gas's_atoms_at_its_end_e": -1.05, "reaction_energy_eV": {"r²SCAN+rVV10": -3.86, "rev-vdW-DF2": -3.42, "optB88-vdW": -3.21, "spread": "0.65 eV (17%)"}, "vibrations": "calculated", "log10_prefactor_per_second_at_250_C": 13.3, "notes_on_the_results": {"doubts": ["By r²SCAN+rVV10 at 250 °C its H could return within a second, so its rate holds only if that H is carried off."]}}}}, "inhibitor_layers": {"Ru(0001)": {"form": "a layer of C₆H₉ from BuCCH, held by C–Ru bonds (BuCCH → C₆H₉* + ½ H₂)", "molecules_in_the_cell": 10, "molecules_per_nm2": 6.3, "height_Å": 7.8, "bonds_to_the_face": {"C–Ru": {"for_each_molecule": 5.0, "mean_Å": 2.12}}, "share_of_the_face_hidden_from_above": 1.0, "widest_opening_from_above_Å": 0.1, "widest_opening_with_one_missing_Å": 1.7, "energy_of_adding_the_first_eV": {"r²SCAN+rVV10": -3.19, "rev-vdW-DF2": -2.88, "optB88-vdW": -2.74, "spread": "0.45 eV (14%)"}, "loss_by_H₂": {"equation": "C₆H₉* + H₂ → BuCCH + H*", "doubts": ["Some of these results are doubtful; see the notes after them."], "reaction_energy_with_the_by_product_in_the_gas_eV": {"r²SCAN+rVV10": 1.53, "rev-vdW-DF2": 1.33, "optB88-vdW": 1.45, "spread": "0.20 eV (13%)"}, "vibrations": "calculated", "log10_rate_per_molecule_per_second": {"r²SCAN+rVV10": [-11.5, -8.6, -6.5], "rev-vdW-DF2": [-12.2, -9.1, -7.0], "optB88-vdW": [-12.8, -9.6, -7.4], "spread": [1.3, 1.0, 0.9]}, "notes_on_the_results": {"doubts": ["A stretch of its way has no located saddle, and a higher one may lie there.", "The layer is crowded, in that its weakest molecule gains 1.3 eV less than a lone one in r²SCAN+rVV10. Any one molecule's loss can relieve that, so a fast loss may only thin the layer."]}}}, "SiOCH": {"no_layer": "No layer was built, since by r²SCAN+rVV10 the whole molecule leaves within a second even at 100 °C, and no reaction that was found would leave a lasting product within an hour at 1 kPa and up to 400 °C."}}, "precursor_on_a_full_layer": {"Ru(0001)": {"cell": "1.57 nm², with 250 atoms in the slab and its layer, 2×2 k-points and a cutoff of 540 eV", "not_searched": ["No attack on the inhibitor was searched, since none of the usual sorts suits it and this precursor."], "whole_molecule": {"shortest_distances_Å": {"its O to an inhibitor's H": 2.69}, "height_of_its_Ru_above_the_undisturbed_layer's_highest_heavy_atom_Å": 3.8, "bader_charge_of_the_bound_molecule_e": -0.01, "binding_energy_eV": {"r²SCAN+rVV10": -0.38, "rev-vdW-DF2": -0.31, "optB88-vdW": -0.5, "spread": "0.19 eV (50%)"}, "vibrations": "estimated", "desorption": {"log10_rate_constant_per_second": {"r²SCAN+rVV10": ["at once", "at once", "at once"], "rev-vdW-DF2": ["at once", "at once", "at once"], "optB88-vdW": ["at once", "at once", "at once"]}}}}}, "precursor_on_a_layer_with_one_molecule_missing": {"Ru(0001)": {"cell": "1.57 nm², with 235 atoms in the slab and its layer, 2×2 k-points and a cutoff of 540 eV", "not_searched": ["No attack on the inhibitor was searched, since none of the usual sorts suits it and this precursor."], "whole_molecule": {"shortest_distances_Å": {"its C to an inhibitor's H": 2.73}, "height_of_its_Ru_above_the_undisturbed_layer's_highest_heavy_atom_Å": 3.1, "bader_charge_of_the_bound_molecule_e": 0.0, "binding_energy_eV": {"r²SCAN+rVV10": -0.44, "rev-vdW-DF2": -0.36, "optB88-vdW": -0.56, "spread": "0.20 eV (45%)"}, "vibrations": "estimated", "desorption": {"log10_rate_constant_per_second": {"r²SCAN+rVV10": ["at once", "at once", "at once"], "rev-vdW-DF2": ["at once", "at once", "at once"], "optB88-vdW": [12.2, "at once", "at once"]}}}, "fastest_reaction_by_r²SCAN+rVV10_at_250_C": {"equation": "Ru(tmm)(CO)₃ → C₇H₅O₃Ru* + H*, by C–H scission", "doubts": ["Some of these results are doubtful; see the notes after them."], "sort": "scission of one of its C–H bonds", "lengths_at_its_top_Å": {"C–H, parting": 1.64}, "reaction_energy_eV": {"r²SCAN+rVV10": 1.73, "rev-vdW-DF2": 2.28, "optB88-vdW": 2.07, "spread": "0.55 eV (32%)"}, "vibrations": "estimated", "log10_prefactor_per_second_at_250_C": 10.9, "notes_on_the_results": {"doubts": ["By r²SCAN+rVV10 at 250 °C its H could return within a second, so its rate holds only if that H is carried off."]}}}}, "comparison": {"about": "These are calculated steps on ideal slabs, and no forecast of whether or where a film grows, even where the methods agree. A rule that we built on such steps called 22 of 50 published cases of selective deposition rightly (44%), where always saying “no selectivity” gets 25. What follows comes from the same states as the rates above. The precursor's uptake is how often an empty site gains it for at least a second. Where the bound molecule stays that long, every collision is assumed to count, less any that a calculated saddle before that state turns back. Otherwise it's the collisions times the chance of its likeliest reaction that leaves its central atom there. It has a range where a product can fall back or carry that atom off, or where the whole molecule, if it ignored its neighbours, would fill most sites but leaves within a second, as the further step that uses that state up takes a second or no time. Where r²SCAN+rVV10 has a by-product leave within that second, its calculated exit is the further step, and gives no range. By our own criterion the inhibitor stays where a lone molecule takes the layer's form within 100 s at 100 Pa, and then can't return to the gas within a second. A form that loses an H to a metal, or an acidic one to a bare metallic nitride's N or a metal's adsorbed O (whose hop to the metal is assumed), stays instead unless it's over 0.2 eV uphill in free energy, with that H adsorbed or gone as H₂ at 0.1 Pa, and always where we lack the H's energy. The layer is then taken to be complete, unless heat removes one of its molecules, or takes one over the top of a scission on a metal (other than a β hydrogen's), within a second, which may only thin it, and the precursor then has no rate. Nor has it where a form that wouldn't last crosses such a top, or loses one of two fragments other than H, sooner than it returns to the gas. Otherwise, where no form stays the surface is taken to be clean, though a few molecules may still break there, and where only another form does, whose layer wasn't calculated, the precursor has no rate. A layer is full by our own cut-off on what a further molecule gains, and a missing molecule's site is as it was before the inhibitor came. Further bonds, cross-links and reactions of a molecule's leftover ligands are left out, and only a few sorts of loss were searched. A form that has given off a by-product is assumed not to return, though on a hydroxylated oxide it might, by taking a neighbouring OH's proton.", "the_inhibitor's_fate": {"Ru(0001)": {"note": "These leave out its decomposition, which has no calculated rate.", "r²SCAN+rVV10": ["stays unless it decomposes", "stays unless it decomposes", "stays unless it decomposes"], "rev-vdW-DF2": ["stays unless it decomposes", "stays unless it decomposes", "stays unless it decomposes"], "optB88-vdW": ["stays unless it decomposes", "stays unless it decomposes", "stays unless it decomposes"]}, "SiOCH": {"r²SCAN+rVV10": ["reacts too slowly to stay", "reacts too slowly to stay", "reacts too slowly to stay"], "rev-vdW-DF2": ["reacts too slowly to stay", "reacts too slowly to stay", "reacts too slowly to stay"], "optB88-vdW": ["reacts too slowly to stay", "reacts too slowly to stay", "reacts too slowly to stay"], "HSE06-D3(BJ)": ["reacts too slowly to stay", "reacts too slowly to stay", "reacts too slowly to stay"], "ωB97M-V": ["reacts too slowly to stay", "reacts too slowly to stay", "reacts too slowly to stay"]}}, "log10_of_the_precursor's_uptake_on_Ru(0001)_over_that_on_SiOCH": {"without the inhibitor": {"r²SCAN+rVV10": [11.0, 10.3, "8.9 to 11.4"], "rev-vdW-DF2": [11.2, "9.9 to 11.8", "9.0 to 12.7"], "optB88-vdW": [8.2, "7.5 to 8.8", "7.0 to 10.2"], "spread": [3.0, 3.0, 2.5]}}, "at_250_C": {"the inhibitor": "By r²SCAN+rVV10, on Ru(0001) the inhibitor stays unless it decomposes, and on SiOCH it reacts too slowly to stay. On Ru(0001) no rate is given for the layer's loss by heat. The film's own surface is like Ru(0001), so in this model further doses of the inhibitor would fare on the film as they do there.", "without the inhibitor": "By r²SCAN+rVV10, on Ru(0001) the precursor binds by 4.2 eV and stays, and is assumed to be taken up at every collision, which is an upper limit, as any barrier on its way in is left out. On Ru(0001) its bound state already has a bond far longer than in the gas, and so is partly reacted. On SiOCH the precursor is taken up by reacting (O–H* + Ru(tmm)(CO)₃ → O–Ru(CO)₃(tmm·H)*), at about 10^-6 s⁻¹. On SiOCH that reaction may have an easier way than the one that is given, so the rate may be too low. Its calculated uptake is at least tenfold faster on Ru(0001) by all 3 methods."}}, "run_times": {"about": "Measured hours of all the calculations that this pair draws on, most of which other records share. A card is a GPU.", "programs": ["dft", "dft", "PET-MAD-S 1.6.0", "dft-python", "simple-dftd3 1.7"], "r²SCAN+rVV10": {"core_hours": 1877.55}, "rev-vdW-DF2": {"core_hours": 260.14}, "optB88-vdW": {"core_hours": 218.16}, "HSE06-D3(BJ)": {"core_hours": 3.32, "card_hours": 0.1}, "ωB97M-V": {"core_hours": 9.34, "card_hours": 0.2}, "searches, and other runs": {"core_hours": 683.63, "card_hours": 0.23}}}